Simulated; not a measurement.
{"formula": "LaGeBO5", "space_group": "P3_1", "property": "point defect", "of": {"defect": "Eu on La's site"}, "method": {"name": "r²SCAN supercell at one k-point, searched from several starting structures in PBEsol, corrected for its size, and set against HSE06's band edges", "program": "VASP 6.6.1, with our DFT code for the band edges and the permittivity, and pydefect 0.10.1 for the correction", "known_error": "Levels of a 4f shell weren't checked against measurement, but in r²SCAN Eu's lay 1.1 and 2.9 eV nearer the valence band, in two crystals, than an empirical model of spectra puts them; formation energies were 0.5 eV off for Schottky and Frenkel pairs, nearly all in halides, and a like calculation of neutral oxygen vacancies was 0.8 eV off."}, "notes": ["Charges from +2 to −4 were calculated, in a supercell of 72 atoms whose images lie 9.8 Å apart. There, at one mean-value k-point, away from Γ, VASP relaxed 27 defect structures with PBEsol, and then, with r²SCAN, the best at each charge that the defect held. A relaxation stops, often at its first step in the second functional, once it is predicted to gain under 4 meV more in the first or 8 meV in the second, and that gain is counted. One that runs out of steps may have up to 50 meV left. The size correction (after Kumagai and Oba) uses a static permittivity of 11.3 to 11.8 by axis.", "Each charge's spin was set by Hund's rule. An electron that might trap itself beside it wasn't sought. Only the nearest neighbours are listed, so longer bonds may be left out.", "The remaining notes are on the crystal's structure and ground state.", "The gap in r²SCAN is typically 20 to 30% too narrow, by our tests."], "caution": "Some of these results are doubtful; see the notes after them.", "structure": {"cell": {"a": 7.016, "c": 6.866}, "sites": [["La", "3a", 0.0017, 0.412, 0], ["Ge", "3a", 0.4207, 0.006, 0.167], ["B", "3a", 0.0144, 0.8992, 0.9736], ["O", "3a", 0.0137, 0.0571, 0.11], ["O", "3a", 0.1394, 0.6126, 0.6728], ["O", "3a", 0.1549, 0.3479, 0.3452], ["O", "3a", 0.3266, 0.1419, 0.3257], ["O", "3a", 0.5478, 0.3897, 0.6564]], "relaxed_in": "r²SCAN", "starting_structure": "a measured one from the Crystallography Open Database"}, "values": {"stable_charges": null, "transition_levels": null, "formation_energy_with_fermi_level_at_valence_band_top_eV": null, "formation_energy_with_fermi_level_in_mid_gap_eV": null}, "ground_state": {"method": "r²SCAN", "program": "our DFT code", "energy_above_hull_meV_per_atom": 0, "magnetic_order": "none"}, "notes_on_the_results": {"notes": ["The band edges are HSE06's, by our DFT code, 6.1 eV apart. Aligned by the mean electrostatic potential, HSE06's valence-band top lies 0.84 eV below r²SCAN's, and its conduction-band bottom 0.37 eV above r²SCAN's, whose gap is 4.88 eV with the supercell's settings. Unless it is said below, a deep level stays put while those edges move, so its depth changes by that edge's shift.", "The defect's levels aren't settled, since at a charge of −3 and −4 the whole cell rearranged. Started from the same rearrangement, the perfect supercell gains nothing that matters in PBEsol, so the rearrangement is the defect's own, and reaches too far for this cell.", "The study goes on without counting those runs of the defect, so none of the numbers below is settled. That leaves no calculated state at a charge of −3 and −4, though one there may be stable. It may lie far lower, so any formation energy below may be far too high, and any charge beyond those that were calculated is a guess. As the Fermi level rises through the gap, the defect's charge goes from 0 to −1, then −2. (0/−1) lies 3.53 eV above the valence-band top and 2.56 eV below the conduction-band bottom. (−1/−2) lies 5.10 eV above the valence-band top and 0.99 eV below the conduction-band bottom.", "At a charge of 0, with six unpaired electrons and 97% of the atoms' spin on one Eu, it has 9 O at 2.35 to 2.72 Å, where La had 9 O at 2.41 to 2.73 Å. At a charge of −1, with seven unpaired electrons and 99% of the atoms' spin on one Eu, it has 9 O at 2.43 to 2.79 Å, where La had 9 O at 2.41 to 2.73 Å. At a charge of −2, with eight unpaired electrons and 89% of the atoms' spin on one Eu, it has 9 O at 2.42 to 2.79 Å, where La had 9 O at 2.41 to 2.73 Å, and one O atom has moved 0.9 Å off its site.", "Formation energy, not settled: 0.28 eV with the Fermi level in mid-gap (0.28 eV at the valence-band top and −3.27 eV at the conduction-band bottom), under the conditions of growth that favour the defect most, with chemical potentials, counted from the elements at 0 K, of −6.73 eV for Eu and −8.38 eV for La, in equilibrium with solid GeO₂ from the Materials Project and solid EuBO₃ (structure by analogy). Where the energy is below zero, the defect would form until it had moved the Fermi level.", "At a charge of −1 the defect can capture a hole from the valence-band top, which frees 3.53 eV. Its luminescence isn't settled, since its levels aren't, so these numbers are only for information. The atoms then move, by 2.0 amu^½ Å in mass-weighted distance, and give 0.76 eV to phonons, so the emission peaks at 2.77 eV. Of that relaxation, 0.38 eV is the correction for the cell's size, mostly for the ions' polarisation beyond it. The motion and its forces are only those within the cell. By the forces that set off that motion, the phonons' mean energy is 61 meV, and so the Huang–Rhys factor is 12. That makes the band 0.51 eV wide at half its height in the cold, and 0.56 eV at 300 K. The two states' parabolas cross 2.5 eV up, which is the classical barrier to capture without light. Any error in HSE06's gap passes into these energies.", "At a charge of −3 and −4 at least one starting structure didn't settle, or rearranged the whole cell, and is left out. Where Eu has a partly filled d or f shell, its levels are less sure, since r²SCAN misplaces such a shell. Spin–orbit coupling is left out, though it is strong in the f shell of Eu. Much of the conduction-band bottom lies on La, whose 4f levels r²SCAN misplaces, so the defect's levels are less sure than usual.", "These further numbers aren't settled. States at a charge of −3 and −4 aren't counted, since the whole cell rearranged. If they are counted, then by r²SCAN's own states, at +2, +1, 0, −1, −2, −3 and −4, (−1/−3) lies 1.89 eV below the conduction-band bottom, and (−3/−4) lies 0.49 eV below the conduction-band bottom."]}, "run_times": {"this_property": ["Our DFT code, r²SCAN single point (24 atoms, 4×4×4 k-mesh): 19 s on 4 vCPUs (Intel Xeon 6975P-C).", "Our DFT code, HSE06 single point with band energies (24 atoms, 18 k-points, bands at 2 k-points): 72 s on 16 vCPUs (AMD EPYC).", "Our DFT code, r²SCAN single point with band energies (24 atoms, 80 k-points, bands at 4 k-points): 22 s on 4 vCPUs (AMD EPYC).", "Our DFT code, r²SCAN DFPT Γ-point phonons, permittivity and Born charges with their ground state (24 atoms, 4×4×4 k-mesh, further k-points of its own for the field's response): 65 s on 16 vCPUs (AMD EPYC).", "pydefect, finite-size charge corrections, 31 runs: 2 to 3 s each on 4 vCPUs, summing to 74 s.", "Its runs, timed or not, include those on the perfect crystal, and any on an element, but not those behind its hull of competing phases."]}}